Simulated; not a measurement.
{"formula": "Li6VAt8", "space_group": "Fm-3m", "property": "electric field gradients and quadrupole couplings", "method": {"name": "r²SCAN+rVV10", "program": "dft", "known_error": "In our tests on 74 crystals, none a known magnet or with a U, 83 quadrupole couplings lay typically 10% from the measured ones, but small ones can be far off, and in four salts with nearly degenerate d orbitals Fe's Mössbauer splittings were mostly 1.6 to 3 times too large."}, "notes": ["The gradients are for atoms at rest. Vzz is the tensor's principal value of largest size. A site's number counts its element's sites in the structure's order.", "Spin–orbit coupling is left out, which can move the gradients at and beside At. In our tests it moved some heavy elements' by next to nothing, and Bi's in Bi₂Se₃ by over half.", "We haven't compared a gradient at At1 and At2 with measurement, so the known error doesn't cover it.", "The gradients are those of the magnetic state, whose order, uneven filling of the orbitals or slight distortion can give a site a gradient or an asymmetry that the structure's symmetry forbids. Where it makes a site's atoms differ, the largest is given.", "The remaining notes are on the crystal's structure and ground state.", "Nearly all the compounds of At from which the hull is built are copies of like elements' compounds, so a missing competing phase is likelier than usual.", "Spin–orbit coupling, left out unless a result names it, is strong in At. In our r²SCAN tests it raised four astatides' formation energies by 0.2 eV per At atom, lowered KAtF₄'s by as much, and narrowed the astatides' gaps by up to 0.9 eV.", "Without a U, the gap in r²SCAN+rVV10 of a compound with moments on an open d shell can be several times too narrow.", "With spin–orbit coupling a gap in r²SCAN+rVV10 is usually too narrow, so it needn't be nearer the real one than the gap without.", "r²SCAN+rVV10 can choose the wrong magnetic order, or give one to a crystal that really has none."], "caution": "The crystal's structure or ground state is in some doubt; see the notes after the results.", "structure": {"cell": {"a": 12.245}, "sites": [["Li", "24d", 0, 0.25, 0.25], ["V", "4a", 0, 0, 0], ["At", "8c", 0.25, 0.25, 0.25], ["At", "24e", 0.2432, 0, 0]], "relaxed_in": "r²SCAN+rVV10", "starting_structure": "a guess, made by putting other elements into another crystal's structure, with its cell estimated from like compounds, by learned potentials and a fit to DFT's volumes"}, "values": {"sites": {"Li": {"Vzz_1e21_V_per_m2": 0.0}, "V": {"Vzz_1e21_V_per_m2": 0.0}, "At1": {"Vzz_1e21_V_per_m2": 0.01, "asymmetry": 0.0}, "At2": {"Vzz_1e21_V_per_m2": 16.8, "asymmetry": 0.0}}}, "ground_state": {"method": "r²SCAN+rVV10", "program": "dft", "energy_above_hull_meV_per_atom": 5, "magnetic_order": "antiferromagnetic"}, "notes_on_the_results": {"notes": ["At Li, Vzz is under 0.005 in size, and is counted as zero.", "The remaining notes are on the crystal's structure and ground state.", "The spins lie 8.7 Å or more apart and hardly couple, so they would be paramagnetic at all but the lowest temperatures.", "The ground state's band edges weren't searched for again with spin–orbit coupling, so its gap with that may be too wide."]}, "run_times": {"this_property": ["r²SCAN+rVV10 single point with electric field gradients (30 atoms, 54 k-points, spin-polarised): 64 s on 16 vCPUs (Intel Xeon)."]}}